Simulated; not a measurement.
{"formula": "Ba2Pd3GaSn4", "space_group": "P-4m2", "property": "relaxed structure and formation energy", "method": {"name": "r²SCAN", "program": "dft", "known_error": "On alloys and other crystals with few anions or none in our tests, it missed measured formation enthalpies by 0.05 eV per atom and volumes by 1.5% on average. Its competing phases and elements may have used any of our builds. Put on one zero, their energies agreed within 0.13 meV per atom in nine of ten, but about one magnetic run in fifty ended in another state."}, "notes": ["A learned potential took the relaxation's first steps, and DFT finished it. No distortion of lower symmetry was looked for, except any that an order of spins or orbitals brings, so the crystal may be unstable against one.", "The values with spin–orbit coupling rest on a further run, with no atom moved. All the others leave it out.", "The hull is built from a list of measured and predicted phases of these elements, in the same method. Most of those were relaxed by a learned potential and then loosely by DFT, which in a few left the potential's cell as it was.", "In our tests the cohesive energies of 22 transition metals missed by 0.4 eV per atom on average, and a compound carries its elements' errors in proportion.", "The states at the Fermi level are averaged over about 0.1 eV.", "A label such as Pd1 counts that element's sites, in the structure's order.", "Our list of phases has no other structure of this formula, so none was compared.", "r²SCAN puts grey tin, the reference for Sn, about 0.1 eV per atom too far below white tin, the metal (against the real difference in Mehl et al., arXiv:2010.07168). So a metal's formation energy can be about 0.1 eV too high for each Sn atom, as our fit to measured intermetallics also finds, with a wide scatter. That changes its energy above the hull only where elemental Sn is a competing phase."], "values": {"formation_energy_eV_per_atom": -0.692, "energy_above_hull_meV_per_atom": 38, "cohesive_energy_eV_per_atom": 3.92, "band_gap_eV": 0.0, "states_at_fermi_level_per_eV_per_atom": 0.43, "unenhanced_sommerfeld_coefficient_mJ_per_K2_per_mol_of_atoms": 1.01, "density_g_per_cm3": 7.62, "volume_Å3_per_atom": 24.82, "magnetic_order": "none", "formation_energy_with_spin_orbit_eV_per_atom": -0.689, "band_gap_with_spin_orbit_eV": 0.0, "states_at_fermi_level_with_spin_orbit_per_eV_per_atom": 0.43, "dimensions_of_bonding": 3, "is_polar": false, "nearest_neighbours_Å": {"Pd–Sn": 2.72, "Ga–Sn": 2.78, "Ba–Sn": 3.58}, "neighbours": {"Ba": "8 Sn (4 at 3.58 and 4 at 3.67 Å), 6 Pd (2 at 3.62 and 4 at 3.64 Å) and 2 Ga at 3.62 Å [1 more Sn at 4.21 Å]", "Pd1": "4 Sn at 2.78 Å, 4 Ga at 3.34 Å and 4 Ba at 3.62 Å", "Pd2": "5 Sn (1 at 2.72 and 4 at 2.73 Å) and 4 Ba at 3.64 Å", "Ga": "4 Sn at 2.78 Å, 4 Pd at 3.34 Å and 4 Ba at 3.62 Å", "Sn1 and Sn2": "4 Pd at 2.73 Å, 4 Sn at 3.34 Å and 4 Ba at 3.67 Å [distorted cuboctahedron]", "Sn3": "3 Pd (1 at 2.72 and 2 at 2.78 Å), 2 Ga at 2.78 Å and 4 Ba at 3.58 Å [1 more Ba at 4.21 Å]"}, "lowest_mixture_of_other_formulas": [{"formula": "BaPdSn2", "space_group": "Cmcm", "share_of_atoms": 0.8, "formation_energy_eV_per_atom": -0.748, "structure_is_by_analogy": true}, {"formula": "PdGa", "space_group": "P2_13", "share_of_atoms": 0.2, "formation_energy_eV_per_atom": -0.656, "structure_is_from": "the Materials Project"}], "energy_above_that_mixture_meV_per_atom": 38}, "structure": {"cell": {"a": 4.724, "c": 11.125}, "sites": [["Ba", "2g", 0, 0.5, 0.247], ["Pd", "1a", 0, 0, 0], ["Pd", "2g", 0, 0.5, 0.6237], ["Ga", "1b", 0.5, 0.5, 0], ["Sn", "1c", 0.5, 0.5, 0.5], ["Sn", "1d", 0, 0, 0.5], ["Sn", "2g", 0, 0.5, 0.8685]], "relaxed_in": "r²SCAN", "before_relaxation": {"source": "a calculated one from the Alexandria database", "space_group": "P-4m2", "cell": {"a": 4.763, "c": 11.188}, "sites": [["Ba", "2g", 0, 0.5, 0.2466], ["Pd", "1a", 0, 0, 0], ["Pd", "2g", 0, 0.5, 0.6244], ["Ga", "1b", 0.5, 0.5, 0], ["Sn", "1c", 0.5, 0.5, 0.5], ["Sn", "1d", 0, 0, 0.5], ["Sn", "2g", 0, 0.5, 0.8679]]}}, "notes_on_the_results": {"notes": ["The formation energy is relative to bcc Ba, fcc Pd (ferromagnetic in r²SCAN, unlike the real metal; the moments lower that metal by about 10 meV per Pd atom), α-Ga and grey Sn.", "No lower state came from starting with parallel spins."]}, "run_times": {"relaxation_and_ground_state": ["The learned potential PET-MAD, first guess at the structure, which DFT may not use (10 atoms): 11 s on 4 vCPUs (AMD EPYC).", "r²SCAN single point, 5 runs (10 atoms): from 13 s (128 k-points, light settings) to 30 s (384 k-points) on 4 vCPUs (AMD EPYC), summing to 97 s.", "r²SCAN relaxation (10 atoms, 144 k-points, 5 steps): 35 s on 4 vCPUs (AMD EPYC).", "r²SCAN relaxation (10 atoms, 384 k-points, 4 steps): 20 s on 16 vCPUs (Intel Xeon).", "r²SCAN single point with band energies (10 atoms, 196 k-points, bands at 101 k-points): 15 s on 16 vCPUs (AMD EPYC).", "r²SCAN single point with density of states (10 atoms, 72 k-points, 576-point k-mesh for the density of states): 26 s on 4 vCPUs (AMD EPYC).", "r²SCAN+SOC single point with density of states (10 atoms, 72 k-points, 576-point k-mesh for the density of states): 43 s on 16 vCPUs (AMD EPYC).", "Together these used 32 vCPU-minutes."]}}